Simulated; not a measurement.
{"formula": "PtAg4Au", "space_group": "C2/m", "property": "plasma frequency and Fermi velocity", "method": {"name": "r²SCAN", "program": "The DFT code and BoltzTraP2 26.3.1", "known_error": "In our tests on 28 metals, its plasma frequencies missed the measured ones by 13% in the median and were mostly too high, most of all in the magnets Fe and FeSn, at 1.7 and 2.6 times the measured."}, "notes": ["BoltzTraP2 interpolated the bands from 1700 irreducible k-points. The sums over the Fermi surface are at 300 K, without spin–orbit coupling. The plasma frequency is Drude's, unscreened. All electrons are taken to have one mean free path λ, which isn't calculated. Correlations that make electrons heavier are left out."], "values": {"plasma_frequency_eV": 6.64, "rms_fermi_velocity_1e5_m_per_s": 10.5, "resistivity_times_mean_free_path_1e-16_ohm_m2": 12.2, "lowest_plasma_frequency_eV": 6.03, "highest_plasma_frequency_eV": 7.34, "resistivity_times_mean_free_path_along_best_axis_1e-16_ohm_m2": 10.1, "resistivity_times_mean_free_path_along_worst_axis_1e-16_ohm_m2": 14.3}, "structure": {"cell": {"a": 9.009, "b": 4.145, "c": 5.694, "beta": 107.66}, "sites": [["Pt", "2a", 0, 0, 0], ["Ag", "4i", 0.3326, 0, 0.1641], ["Ag", "4i", 0.3359, 0, 0.6705], ["Au", "2c", 0, 0, 0.5]], "relaxed_in": "r²SCAN", "starting_structure": "a calculated one from the Alexandria database"}, "ground_state": {"method": "r²SCAN", "program": "dft", "energy_above_hull_meV_per_atom": 17, "magnetic_order": "none"}, "notes_on_the_results": {"notes": ["The plasma frequency is 7.34 eV at 13° from [10−1], 6.47 at 13° from [101] and 6.03 along b, with a root mean square of 6.64. On their own k-mesh, these sums have 0.26 states per eV and atom at the Fermi level.", "The resistivity times λ is 10.1 × 10⁻¹⁶ Ω m² at 20° from [10−1], 12.9 at 6° from [101] and 14.3 along b, with a harmonic mean of 12.2."]}, "run_times": {"this_property": ["r²SCAN single point with band energies, 6 runs (6 atoms, 480 k-points): from 10 s (bands at 224 k-points) to 15 s (bands at 850 k-points) on 16 vCPUs (AMD EPYC), summing to 74 s.", "BoltzTraP2, band interpolation and Boltzmann transport, 3 runs (6 atoms): from 6 s (3 bands, 224 irreducible k-points) to 17 s (3 bands, 1,700 irreducible k-points) on 4 vCPUs (AMD EPYC), summing to 29 s.", "Together these used 22 vCPU-minutes."]}}